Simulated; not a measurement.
{"formula": "Hf4GaC2As", "space_group": "P-6m2", "property": "optical response and colour of a metal", "method": {"name": "r²SCAN", "program": "dft", "known_error": "In our tests on 21 metals, its reflectance near 633 nm missed the measured one by 4 percentage points in the median, but by 19 to 28 in copper, TiN and AuAl₂, and in an earlier test by 38 in VN."}, "notes": ["The spectrum is that of independent particles, without local fields or spin–orbit coupling. The free electrons' damping isn't calculated, but taken as 0.1 eV. The transitions between bands are smeared by 0.1 eV, and their lifetimes, which would smooth peaks and dips, are left out.", "A reflectance is a flat surface's at normal incidence, and the colour is that of its mirror reflection in daylight. They and ε are means over polarisations. The film is free-standing and has that mean ε, and the sunlight is AM1.5G. The sphere is far smaller than the wavelength, and a value for a range is a mean over photon energy.", "The lowest plasmon is taken as the first energy at which ε₁ rises through zero with an ε₂ under 2, or under 5 if that zero is sharp. The strongest peak of energy loss can lie far higher. Over 8 eV ε₁ often grazes zero, so the plasmon can be many eV wide, and another zero could have counted. Its energy hasn't been tested against measurement."], "values": {"unscreened_plasma_energy_of_free_electrons_eV": 4.32, "least_unscreened_plasma_energy_over_polarisations_eV": 2.26, "polarisation_of_plasmon_and_onset": "across c", "lowest_plasmon_eV": 19.98, "interband_onset_eV": null, "reflectance_percent": {"450 nm": 40, "550 nm": 43, "633 nm": 50, "650 nm": 52}, "permittivity_at_633_nm": {"ε1": 1.5, "ε2": 15}, "interband_ε2": {"0.5 eV": 23, "0.75 eV": 17, "1 eV": 16, "1.25 eV": 16, "1.5 eV": 20, "2 eV": 14, "3 eV": 12, "5 eV": 9.6}, "colour_CIELAB": {"L*": 72, "a*": 2, "b*": 4, "C*": 4}, "sunlight_absorbed_by_an_opaque_piece_percent": 49, "daylight_through_a_10_nm_film_percent": 32, "width_of_hyperbolic_range_eV": 0.0, "absorption_of_a_small_sphere_in_water_um2_per_um3": {"400 to 700 nm": 16, "700 to 1350 nm": 5.8}, "mean_interband_ε2_from_800_to_2500_nm": 18}, "structure": {"cell": {"a": 3.356, "c": 13.137}, "sites": [["Hf", "2g", 0, 0, 0.355], ["Hf", "2h", "1/3", "2/3", 0.1665], ["Ga", "1a", 0, 0, 0], ["C", "2i", "2/3", "1/3", 0.2604], ["As", "1d", "1/3", "2/3", 0.5]], "relaxed_in": "r²SCAN", "starting_structure": "a calculated one from the Open Quantum Materials Database"}, "ground_state": {"method": "r²SCAN", "program": "dft", "energy_above_hull_meV_per_atom": 47, "magnetic_order": "none"}, "notes_on_the_results": {"notes": ["The free electrons' plasma energy is 4.32 eV (5.0 across c and 2.3 along c). The plasmon is given for light polarised across c, where the crystal conducts best. That polarisation's ε₁ first rises through zero at 1.29 eV, but with an ε₂ of 17 that is too damped to count as a plasmon. The lowest zero that is sharp, or has little loss, is the plasmon at 19.98 eV.", "Up to 8 eV, the mean ε₂ of the transitions between bands has a local peak of 21 at 1.6 eV. For light polarised across c, the ε₂ of the transitions between bands is already over 1 at 0.3 eV, the lowest energy that is looked at, so no onset is given. A clear window, in which it stays under 1 just above the plasmon, is looked for only where the plasmon lies under 5 eV.", "At 633 nm, by axis, ε is −2.4 + 12i across c and 9.4 + 21i along c.", "The absorption of a small sphere of it in water has no strong, clear peak between 0.5 and 5 eV, but rises to 50 μm² per μm³ by 5 eV. The sphere's plasmon needs ε₁ near −3.5 and a small ε₂.", "From 6.43 eV to 7.83 eV, ε₁ is negative for one polarisation and positive for another, and that is the widest of several such stretches. But to count as hyperbolic it has to be larger in size than ε₂ in both, and no such range is 0.05 eV wide. Within that stretch it comes nearest at 6.84 eV, where ε is 0.56 + 6.5i across c and −0.86 + 8.7i along c."]}, "run_times": {"this_property": ["r²SCAN single point with independent-particle optics (8 atoms, 676 k-points, 130 bands, k·p interpolation between the k-points): 1.8 min on 4 vCPUs (AMD EPYC)."]}}